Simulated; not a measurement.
{"formula": "Pb3V2O8", "space_group": "C2", "property": "elastic stiffness", "method": {"name": "r²SCAN, from the stresses under strains of about 1% with the atoms relaxed, at 0 K", "program": "dft", "known_error": "In our tests of r²SCAN on semiconductors and insulators without moments, the bulk modulus was typically 6% from the measured one (167 crystals), and the shear modulus 4%, mostly too high (57)."}, "notes": ["The constants are the independent ones, in Voigt's notation, with x along a and y in the plane of a and b.", "The first three moduli are a polycrystal's, as Hill's means of Reuss's and Voigt's bounds, and they give the sound speeds and the Debye temperature. The hydrostatic bulk modulus is a single crystal's, in the limit of zero pressure. The minimum conductivity is Cahill's estimate of what vibrations alone would carry in the same solid fully disordered, at high temperature, and isn't the crystal's.", "An elastically stable crystal can still have unstable vibrations.", "The values leave out spin–orbit coupling.", "The remaining notes are on the crystal's structure and ground state.", "In our tests on thirteen oxides of pentavalent V, the gap in r²SCAN was from 13% narrower than the measured one to 30% wider, and more often wider.", "With spin–orbit coupling a gap in r²SCAN is usually too narrow, so it needn't be nearer the real one than the gap without."], "values": {"bulk_modulus_GPa": 37.8, "shear_modulus_GPa": 22.1, "young_modulus_GPa": 55.5, "poisson_ratio": 0.26, "elastically_stable": true, "elastic_constants_GPa": {"C11": 81.3, "C12": 21.0, "C13": 20.8, "C22": 52.2, "C23": 23.9, "C33": 88.6, "C44": 20.9, "C55": 25.9, "C66": 21.1, "C15": 10.0, "C25": -5.0, "C35": -20.7, "C46": -2.4}, "density_g_per_cm3": 7.11, "hydrostatic_bulk_modulus_GPa": 36.4, "bulk_modulus_bounds_GPa": [36.4, 39.3], "shear_modulus_bounds_GPa": [20.2, 24.0], "universal_anisotropy_index": 1.0, "bulk_over_shear_modulus": 1.71, "young_moduli_along_x_y_z_GPa": [61.0, 42.3, 58.4], "linear_compressibilities_along_x_y_z_per_TPa": [5.95, 13.9, 7.67], "longitudinal_sound_speed_km_per_s": 3.08, "transverse_sound_speed_km_per_s": 1.76, "mean_sound_speed_km_per_s": 1.96, "debye_temperature_K": 235, "minimum_lattice_thermal_conductivity_W_per_m_K": 0.6}, "structure": {"cell": {"a": 9.405, "b": 6.298, "c": 7.483, "beta": 116.19}, "sites": [["Pb", "2a", 0, 0, 0], ["Pb", "4c", 0.2244, 0.946, 0.6187], ["V", "4c", 0.0937, 0.5054, 0.7982], ["O", "4c", 0.026, 0.2868, 0.2933], ["O", "4c", 0.0381, 0.7097, 0.2335], ["O", "4c", 0.2045, 0.5603, 0.6733], ["O", "4c", 0.2249, 0.4579, 0.0392]], "relaxed_in": "r²SCAN", "starting_structure": "a calculated one from the Materials Project"}, "ground_state": {"method": "r²SCAN", "program": "dft", "energy_above_hull_meV_per_atom": 0, "magnetic_order": "none"}, "run_times": {"this_property": ["r²SCAN relaxation in a fixed cell for the elastic constants, 9 runs (13 atoms, 100 k-points): from 8 s (1 step) to 29 s (6 steps) on 16 vCPUs (AMD EPYC), summing to 3.4 min."]}}